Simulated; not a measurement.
{"formula": "AgVO3", "space_group": "Cmcm", "property": "refractive index and optical absorption", "method": {"name": "r²SCAN by independent particles, moved to HSE06's gap, without excitons, local fields, phonons or spin–orbit coupling", "program": "dft", "known_error": "In our tests on 54 crystals with direct gaps over 1.2 eV, it missed the refractive index measured below the gap by 3% on average, while Abbe numbers were about a quarter too high, and absorption near the edge was often only half the measured."}, "notes": ["The onsets share the error of HSE06's gap. In our tests on 25 oxides of early transition metals to which it gave 2 to 4 eV, HSE06 missed the measured gap, mostly an edge of absorption, by 0.4 eV on average, and was usually too wide.", "The remaining notes are on the crystal's structure and ground state.", "r²SCAN puts Cu's and Ag's filled d levels too high, so such a compound's gap is typically 0.8 to 1.5 eV too narrow, and can close."], "caution": "Some of these results are doubtful; see the notes after them.", "structure": {"cell": {"a": 5.675, "b": 11.336, "c": 5.159}, "sites": [["Ag", "4c", 0, 0.1128, 0.25], ["V", "4c", 0, 0.4477, 0.25], ["O", "4c", 0, 0.3049, 0.25], ["O", "8e", 0.2879, 0, 0]], "relaxed_in": "r²SCAN", "starting_structure": "a calculated one from the Open Quantum Materials Database"}, "values": {"refractive_index_at_long_wavelengths": 2.09, "electronic_permittivity": 4.36, "refractive_index_at_589_nm": 2.21, "refractive_index_at_589_nm_by_polarisation": {"along a": 2.18, "along b": 2.28, "along c": 2.16}, "birefringence_at_long_wavelengths": 0.137, "birefringence_at_589_nm": 0.119, "abbe_number": null, "onset_of_direct_absorption_at_1_per_μm_eV": 2.82, "onset_above_band_gap_eV": 0.41, "onset_of_direct_absorption_at_10_per_μm_eV": 3.43, "direct_absorption_at_589_nm_per_μm": 0, "efficiency_of_an_ideal_solar_cell_0.5_μm_thick_by_direct_absorption_percent": 6.2}, "ground_state": {"method": "r²SCAN", "program": "dft", "energy_above_hull_meV_per_atom": 61, "magnetic_order": "none"}, "notes_on_the_results": {"notes": ["Every transition is moved up by 1.25 eV, which makes the least direct gap 2.41 eV, as in HSE06. That is also its band gap.", "The transition across r²SCAN's least direct gap, at Γ, is forbidden or nearly so: its Kane energy 2|p|²/m is under 0.01 eV. No transition at that point up to 3.0 eV higher has a mean Kane energy of 1 eV.", "Direct absorption that is under 1 per μm, but can still matter in a thick piece, begins at the least direct gap of 2.41 eV.", "Some polarisation reaches 1 per μm at 2.80 eV, and at 3.24 eV all of them do, a spread of 0.44 eV. By axis, it is first reached at 2.80 eV along a, 3.15 eV along b and 3.24 eV along c.", "Up to 9 eV, the mean ε₂, smoothed by 0.1 eV, has peaks of 2.5 at 3.6 eV, 6.4 at 5.2 eV and 4.1 at 6.7 eV.", "The mean index rises by 0.1317 from 656 to 486 nm, for an Abbe number of 9.2, which doesn't count, since the crystal absorbs at or near those wavelengths.", "Sunlight (AM1.5G) offers 7.4 mA/cm² above the band gap of 2.41 eV, of which a film 500 nm thick on a mirror, with no reflection at its front, absorbs 3.2. With only the radiative loss of a perfect absorber with that gap, a film's efficiency would be 6.2%. That is as uncertain as the absorption near the edge.", "The shift exceeds the gap that it corrects, so the strength of the absorption near the edge is uncertain.", "The remaining notes are on the crystal's structure and ground state.", "The crystal's relaxation began in space group Cmc2_1 with 10 atoms in the primitive cell, and ended within 0.03 Å of the higher symmetry of space group Cmcm.", "The crystal lies 61 meV per atom above another structure of this formula, one from the Materials Project in space group Cm."]}, "run_times": {"this_property": ["HSE06 single point with band energies (10 atoms, 90 k-points, bands at 5 k-points): 25 s on 16 vCPUs (Intel Xeon).", "r²SCAN single point with independent-particle optics (10 atoms, 90 k-points, 95 bands, k·p interpolation between the k-points): 96 s on 4 vCPUs (Intel Xeon).", "r²SCAN single point with independent-particle optics (10 atoms, 90 k-points, 1 k-point for the optics, 24 empty bands): 22 s on 4 vCPUs (Intel Xeon).", "Together these used 15 vCPU-minutes."]}}